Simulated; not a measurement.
{"formula": "NaClF5", "space_group": "Cmcm", "property": "electric field gradients and quadrupole couplings", "method": {"name": "r²SCAN", "program": "dft", "known_error": "In our tests on 74 crystals, 83 quadrupole couplings of various elements lay typically 10% from the measured ones, and within 25% four times in five, though small ones can be far off."}, "notes": ["The gradients are for atoms at rest. Vzz is the tensor's principal value of largest size. A coupling is the size of eQVzz/h, for the isotope's tabulated quadrupole moment Q (Stone, IAEA, INDC(NDS)-0833, 2021). A site's number counts its element's sites in the structure's order."], "caution": "Some of these results are doubtful; see the notes after them.", "structure": {"cell": {"a": 4.352, "b": 9.984, "c": 9.502}, "sites": [["Na", "4a", 0, 0, 0], ["Cl", "4c", 0, 0.3215, 0.25], ["F", "4c", 0, 0.8366, 0.25], ["F", "8f", 0, 0.1972, 0.1174], ["F", "8f", 0, 0.4482, 0.1174]], "relaxed_in": "r²SCAN", "starting_structure": "a calculated one from the Alexandria database"}, "values": {"sites": {"Na": {"Vzz_1e21_V_per_m2": 0.63, "asymmetry": 0.65, "isotope": "23Na", "quadrupole_coupling_size_MHz": 1.59, "highest_NQR_line_MHz": 0.847}, "Cl": {"Vzz_1e21_V_per_m2": -47.1, "asymmetry": 0.01, "Vzz_axis": "along a", "isotope": "35Cl", "quadrupole_coupling_size_MHz": 93.1, "highest_NQR_line_MHz": 46.6}, "F1": {"Vzz_1e21_V_per_m2": 24.4, "asymmetry": 0.04}, "F2": {"Vzz_1e21_V_per_m2": 24.1, "asymmetry": 0.01}, "F3": {"Vzz_1e21_V_per_m2": 23.1, "asymmetry": 0.08}}}, "ground_state": {"method": "r²SCAN", "program": "dft", "energy_above_hull_meV_per_atom": 108, "magnetic_order": "none"}, "notes_on_the_results": {"notes": ["By Löwdin's projections, Cl's p orbital along the axis of Vzz holds 1.55 electrons, and the two across it 0.92 each on average. These counts move charge from anions to cations, so they compare only between sites with like neighbours, and to about 0.03 electron. In our tests such counts followed large changes of a gradient, but not always those of about 10%.", "At Na, F1, F2 and F3, a coarser mesh of k-points may change the gradient by up to a quarter, or by 0.04 × 10²¹ V/m² where it is small.", "The remaining notes are on the crystal's structure and ground state.", "In our runs, under 1% of the halogen-rich crystals that began from a measured structure were metals without moments. So the real crystal may distort, split its valences or take moments, and have a gap, though HSE06 seldom opened one in such a metal's own structure."]}, "run_times": {"this_property": ["r²SCAN single point with electric field gradients, 2 runs (14 atoms): 7 s (432 k-points) and 16 s (960 k-points) on 16 vCPUs (Intel Xeon).", "r²SCAN single point (14 atoms, 432 k-points): 10 s on 16 vCPUs (Intel Xeon).", "Together these used 8.8 vCPU-minutes."]}}